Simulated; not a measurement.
{"formula": "YMgBi2", "space_group": "P4/nmm", "property": "Bader charges", "method": {"name": "r²SCAN+rVV10, with Bader's analysis of the density", "program": "our DFT code", "known_error": "In our tests on over 100 crystals, our DFT code's and VASP's mean charges of an element differed by 0.01 e in the median, and by about 0.3 e at most, in perchlorates, where our DFT code's match a calculation with all the electrons."}, "notes": ["Sites are numbered by element in the order of the structure's list, and are given only where an element's atoms differ by 0.05 e or more.", "A Bader charge is not an oxidation state: in a salt it's usually smaller, and in an alloy it also counts how the atoms share the space.", "Our own script averages the atoms' charges, and gives any maximum of the density on a bond between two like atoms of a non-metal or metalloid to those atoms.", "Electrons between the atoms, as in an electride, count as an atom's unless the density has a maximum there.", "The values leave out spin–orbit coupling.", "The remaining notes are on the crystal's structure and ground state.", "r²SCAN+rVV10 can give a metal moments that are too large, or that the real one lacks, and can choose the wrong order."], "caution": "The crystal's structure or ground state is in some doubt; see the notes after the results.", "structure": {"origin_choice": 2, "cell": {"a": 4.503, "c": 10.906}, "sites": [["Y", "2c", 0.25, 0.25, 0.2815], ["Mg", "2a", 0.75, 0.25, 0], ["Bi", "2b", 0.75, 0.25, 0.5], ["Bi", "2c", 0.25, 0.25, 0.815]], "relaxed_in": "r²SCAN+rVV10", "starting_structure": "a calculated one from the Alexandria database"}, "values": {"mean_charges_e": {"Y": 1.54, "Mg": 1.47, "Bi": -1.5}, "charges_of_unlike_sites_e": {"Bi1": -0.7, "Bi2": -2.31}, "mean_basin_volumes_Å3": {"Y": 18.9, "Mg": 8.1, "Bi": 41.8}}, "ground_state": {"method": "r²SCAN+rVV10", "program": "our DFT code", "energy_above_hull_meV_per_atom": 111, "magnetic_order": "ferromagnetic", "kind_of_order_is_decided_in_this_method": false}, "notes_on_the_results": {"notes": ["The remaining notes are on the crystal's structure and ground state.", "The magnetic order is undecided, since a rougher run with opposed spins, which are slight within the atomic spheres, ended near or below parallel spins and wasn't followed up."]}, "run_times": {"this_property": ["Our DFT code, r²SCAN+rVV10 single point with Bader charges (8 atoms, 384 k-points, spin-polarised): 24 s on 16 vCPUs (Intel Xeon)."]}}